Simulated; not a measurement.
{"formula": "BiPtSe", "space_group": "P2_13", "property": "band gap", "method": {"name": "HSE06, without phonons or spin–orbit coupling, but for the values that name the coupling", "program": "dft", "known_error": "In our tests HSE06 closed several narrow gaps, of up to 0.3 eV, and an optical one of 0.75 eV. A zero can also be false where the real crystal has a lower symmetry."}, "notes": ["The calculation keeps the crystal's symmetry, so it could miss a gap that needs orbitals or charges to order, or atoms to pair."], "structure": {"cell": {"a": 6.505}, "sites": [["Bi", "4a", 0.3716, 0.3716, 0.3716], ["Pt", "4a", 0.0104, 0.0104, 0.0104], ["Se", "4a", 0.6201, 0.6201, 0.6201]], "relaxed_in": "r²SCAN", "starting_structure": "a calculated one from the Materials Project"}, "values": {"band_gap_eV": 0.0, "band_gap_with_spin_orbit_eV": 0.0}, "measured": ["Measured on PtBiSe (pyrite type): band gap 0 eV (a metal, no gap)."], "ground_state": {"method": "r²SCAN", "program": "dft", "energy_above_hull_meV_per_atom": 0, "band_gap_eV": 0.0, "band_gap_with_spin_orbit_eV": 0.0, "magnetic_order": "none"}, "notes_on_the_results": {"notes": ["When HSE06 is made self-consistent with spin–orbit coupling, there is still no gap."]}, "run_times": {"this_property": ["HSE06 single point with band energies (12 atoms, 54 k-points, bands at 3 k-points): 72 s on 16 vCPUs (AMD EPYC).", "HSE06 single point (12 atoms, 54 k-points): 32 s on 16 vCPUs (AMD EPYC).", "r²SCAN+SOC single point with band energies (12 atoms, 5×5×5 k-mesh, with a search for the band edges over many further k-points): 19 s on 16 vCPUs (AMD EPYC).", "HSE06+SOC single point with band energies (12 atoms, 54 k-points, bands at 2 k-points): 5.8 min on 32 vCPUs (AMD EPYC).", "Together these used 3.7 vCPU-hours."]}}